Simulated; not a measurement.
{"reaction": "Ba(NEtMe)2 → Ba(NHMe)(NEtMe) + C2H4", "what": "Loss of an alkene from NEtMe in bis(ethylmethylamido)barium, in the gas", "ligands": {"NEtMe": "ethylmethylamido", "NHMe": "methylamido"}, "about": "Each species is calculated as one uncharged molecule in vacuum, in its lowest form found, whatever its form in a real solid, liquid or vapour. Molecules are chosen to fill series, and some have never been made.", "series": ["Loss of an alkene from NEtMe in M(NEtMe)2, in the gas", "Loss of an alkene from X in BaX2, in the gas"], "method": {"program": "The DFT code, in Gaussian basis sets, with all electrons and scalar relativity (X2C).", "structures": "Shapes, conformers and spins were searched with the learned potential OrbMol-v2. The lowest few of each spin were then relaxed in PBE0-D3(BJ), which also gave the harmonic vibrations. That used x2c-TZVPPall on C and H, and the energies' basis on other atoms.", "energies": "Single points on those structures, each with a search for lower electronic states, in x2c-TZVPPall (quadruple zeta from K on) with added diffuse functions, and with no counterpoise correction. Open shells are unrestricted, and so is a singlet where that lowers it. Each species has the spin that is lowest in ωB97M-V, which is the main method. ωB97M(2) is a double hybrid.", "CCSD(T)": "On restricted Hartree–Fock orbitals, in x2c-TZVPPall, plus MP2's change on going to x2c-QZVPPall with added diffuse functions. Hf to Hg instead have cc-pwCVTZ-PP and cc-pwCVQZ-PP, with core potentials. The valence is correlated, with any shells just under it, and the rest is frozen. It isn't extrapolated to a complete basis.", "thermal_terms": "An ideal gas at 1 bar, of rigid rotors with PBE0-D3(BJ)'s unscaled harmonic vibrations. The entropy of modes under about 100 cm⁻¹ is damped by Grimme's formula. Only one conformer counts, so entropies and free energies of floppy molecules are rough. All the methods share these terms, and the spin–orbit shift.", "charges_and_bond_orders": "Intrinsic charges and spin populations come from the DFT code's own form of intrinsic atomic orbitals, and bond orders are Wiberg–Mayer indices in similar orbitals.", "spin_orbit_coupling": "Its shift is that of self-consistent two-component PBE0, in a triple-zeta basis with spin–orbit core potentials on heavy atoms. A light degenerate radical has its first-order lowering instead, and a free F, Cl or Br atom has its hydride's shift plus that lowering (an atom's from the DFT code's built-in PBE atom)."}, "check_against_measurements": "This kind of step is unchecked, as the check had no such case. On 16 measured enthalpies of reductive elimination (of H2, CH4, SiH4 or a halogen, mostly from groups 13 and 14), ωB97M-V is off by a mean of 11 kJ/mol (3.7%), and passes the marks that were set beforehand.", "check_of_the_search": "Of 139 random reactions that were searched again, with 2.5 times the effort and other random starts, 0 of 263 species and 2 of 32 saddles came out over 4 kJ/mol lower. The largest fall in a barrier was 41 kJ/mol (13%). The reaction enthalpies moved by a mean of 0.1 kJ/mol (0.04%). That leaves out 1 whose repeat hadn't ended.", "products_less_reactants": {"enthalpy_at_298_K_kJ_per_mol": {"ωB97M-V": 83.5, "PBE0-D3(BJ)": 97.7, "r²SCAN-D4": 88.6, "ωB97M(2)": 86.8, "CCSD(T)": 81.7}, "agreement": "The 5 values agree on its sign. They span 16 kJ/mol, or 19% of ωB97M-V's.", "its_parts_kJ_per_mol": {"ωB97M-V electronic energy": 93.4, "spin–orbit shift": 0.0, "PBE0-D3(BJ) zero-point energy": -13.8, "heating to 298 K": 3.9}, "PBE0-D3(BJ)_entropy_at_298_K_J_per_mol_K": 170, "ωB97M-V_Gibbs_energy_at_1_bar_kJ_per_mol": {"298 K": 33, "500 K": -2, "700 K": -37}, "D3(BJ)_dispersion's_part_of_PBE0's_value_kJ_per_mol": 11.3}, "barrier": {"path": "One step, in the reactant's spin, in which a hydrogen moves from the alkyl group's second carbon to the ligand's donor atom, whose bond to that group breaks. No other mechanism was searched, and one may be faster.", "no_result": "In 32 tries the learned potential OrbMol-v2 found no saddle point that joins these reactants and products. That doesn't show that there is none."}, "species": [{"species": "Ba(NEtMe)2", "name": "bis(ethylmethylamido)barium", "formula": "C6H16BaN2", "spin": "singlet", "starts_relaxed": {"by the learned potential": 32, "by DFT, until clearly higher": 3}, "in_PBE0-D3(BJ)": {"bonds_to_the_centre": [{"ligand": "NEtMe", "count": 2, "distances_Å": {"Ba–N": 2.411}, "bond_order": 0.36, "relaxed_force_constant_N_per_m": 130, "ligand's_intrinsic_charge_e": -0.95}], "angles_degrees": {"N–Ba–N": [115]}, "centre's_charge_e": {"intrinsic": 1.91, "Bader": 1.5}, "dipole_moment_D": 5.49, "highest_filled_level_eV": -4.54, "orbital_gap_eV": 3.41, "zero_point_energy_kJ_per_mol": 565.1, "entropy_at_298_K_J_per_mol_K": 501, "strongest_harmonic_infrared_bands_[cm⁻¹,km/mol]": [[1046, 124], [1240, 215], [2880, 565], [2905, 535], [2920, 137]], "atoms_Å": "Ba 0.000 0.000 0.000; C 1.481 2.168 2.294; C 0.673 1.224 3.168; N -0.025 0.241 2.398; C -0.774 -0.633 3.255; H 0.835 2.712 1.595; H 2.240 1.623 1.719; H 2.009 2.915 2.889; H -0.020 1.832 3.783; H 1.362 0.758 3.901; H -0.141 -1.190 3.970; H -1.525 -0.099 3.866; H -1.324 -1.383 2.673; C -0.992 -1.235 -3.111; C -1.242 -2.400 -2.168; N -0.884 -2.088 -0.818; C -1.135 -3.209 0.041; H 0.068 -0.954 -3.122; H -1.267 -1.482 -4.138; H -1.585 -0.358 -2.823; H -2.308 -2.690 -2.254; H -0.681 -3.276 -2.549; H -0.851 -2.985 1.077; H -2.199 -3.512 0.063; H -0.568 -4.112 -0.251"}}, {"species": "Ba(NHMe)(NEtMe)", "name": "(ethylmethylamido)(methylamido)barium", "formula": "C4H12BaN2", "spin": "singlet", "starts_relaxed": {"by the learned potential": 32, "by DFT, until clearly higher": 3}, "in_PBE0-D3(BJ)": {"bonds_to_the_centre": [{"ligand": "NHMe", "count": 1, "distances_Å": {"Ba–N": 2.378}, "bond_order": 0.39, "relaxed_force_constant_N_per_m": 147, "ligand's_intrinsic_charge_e": -0.96}, {"ligand": "NEtMe", "count": 1, "distances_Å": {"Ba–N": 2.399}, "bond_order": 0.36, "relaxed_force_constant_N_per_m": 137, "ligand's_intrinsic_charge_e": -0.96}], "angles_degrees": {"N–Ba–N": [120]}, "centre's_charge_e": {"intrinsic": 1.93, "Bader": 1.5}, "dipole_moment_D": 4.76, "highest_filled_level_eV": -4.63, "orbital_gap_eV": 3.52, "zero_point_energy_kJ_per_mol": 417.2, "entropy_at_298_K_J_per_mol_K": 451, "strongest_harmonic_infrared_bands_[cm⁻¹,km/mol]": [[407, 105], [2885, 251], [2896, 362], [2906, 172], [2949, 375]], "atoms_Å": "Ba 0.000 0.000 0.000; C -2.469 -0.735 -2.029; N -1.922 0.406 -1.340; H -1.865 -1.636 -1.809; H -3.496 -1.004 -1.734; H -2.470 -0.656 -3.129; H -2.474 1.230 -1.550; C -0.507 3.585 0.520; C 0.713 3.201 1.336; N 1.013 1.807 1.208; C 2.165 1.450 1.979; H -0.350 3.375 -0.543; H -0.736 4.648 0.616; H -1.389 3.025 0.847; H 1.566 3.832 1.014; H 0.535 3.484 2.392; H 2.050 1.640 3.063; H 2.390 0.373 1.883; H 3.086 1.981 1.674"}}, {"species": "C2H4", "name": "ethylene", "formula": "C2H4", "smiles": "C=C", "spin": "singlet"}], "run_times": ["search over shapes, conformers and spins, with the learned potential OrbMol-v2, 3 runs (6 to 25 atoms): 14 to 164 s each on 4 vCPUs (AMD EPYC).", "PBE0-D3(BJ) relaxations and vibrations, in the DFT code (25 atoms): 494 s on 16 vCPUs (AMD EPYC).", "single points in four functionals, with PBE0's charges and bond orders, in the DFT code (25 atoms): 135 s on 16 vCPUs (AMD EPYC).", "PBE0-D3(BJ) relaxations and vibrations, in the DFT code (19 atoms): 312 s on 8 vCPUs (AMD EPYC).", "single points in four functionals, with PBE0's charges and bond orders, in the DFT code (19 atoms): 147 s on 8 vCPUs (AMD EPYC).", "PBE0-D3(BJ) relaxations and vibrations, in the DFT code (6 atoms): 10 s on 4 vCPUs (AMD EPYC).", "single points in four functionals, with PBE0's charges and bond orders, in the DFT code (6 atoms): 17 s on 4 vCPUs (AMD EPYC).", "PBE0 single points without and with spin–orbit coupling, in the DFT code, 2 runs (19 to 25 atoms): 10 to 21 s each on 8 vCPUs (AMD EPYC).", "CCSD(T) in a triple-zeta basis, and MP2 in a quadruple-zeta one, in the DFT code (25 atoms): 32 s on one H200.", "CCSD(T) in a triple-zeta basis, and MP2 in a quadruple-zeta one, in the DFT code (19 atoms): 335 s on 32 vCPUs (AMD EPYC).", "PBE0 single points without and with spin–orbit coupling, in the DFT code (6 atoms): 3 s on 4 vCPUs (AMD EPYC).", "CCSD(T) in a triple-zeta basis, and MP2 in a quadruple-zeta one, in the DFT code (6 atoms): 5 s on 4 vCPUs (AMD EPYC).", "search for the saddle point, with the learned potential OrbMol-v2 (25 atoms): 645 s on 4 vCPUs (AMD EPYC)."]}